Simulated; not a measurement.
{"material": "amorphous Ge₂Sc₂O₇ on Si", "family": "amorphous insulators on silicon, germanium and other cubic channels", "design": {"channel": "Si", "host": "Sc", "guest": "Ge", "share": 0.5, "nitrogen": 0}, "what": "one periodic stack of amorphous Ge₂Sc₂O₇ and Si(001), with two interfaces", "formula": "Sc22Ge22O93Si88", "method": "A stack is periodic, with two abrupt interfaces on Si(001), and has no native oxide, interlayer, hydrogen or fixed charge. The insulator has just enough extra anions to take the electrons of the faces' cut bonds. The insulator was melted and quenched between the faces by the learned potential PET-MAD, with every mass set to 25 u, under restraints that keep the channel whole, its back bonds free of anions, the anions apart and the film unpolarised. Then r²SCAN relaxed it for up to about eight steps at one k-point, with the channel's inner planes held, and lined up the two sides by the potentials at their atoms. The insulator's edges are medians over 6 cells of the glass alone, which PET-MAD quenched and r²SCAN relaxed. They are from PBE0 with 1/ε∞ of exact exchange, in one snapshot of PET-MAD's zero-point and 300 K vibrations. The channel's edges are HSE06's at r²SCAN's lattice, with the valence edge raised as spin–orbit coupling raises r²SCAN's. The code is our DFT code, but for the channel's lattice and spin–orbit shift and the glass's ε∞, which are VASP's.", "check_against_measurements": {"summary": "This method failed its check, against internal photoemission from one group on 12 channels and photoemission from seven groups on silicon. Between channels, a change in the insulator's conduction edge over the channel's valence edge was 0.68 eV off (root mean square), where 0.5 was allowed and predicting no change gives 0.70. A change of insulator was 0.69 eV off for electrons, against 0.64, and 0.87 for holes, against 0.92. Without silica, both were about twice as far off as predicting no change. Against internal photoemission, the conduction edges of insulators other than silica lay 0.5 eV too low on silicon, on average, and 0.5 eV too high on germanium. Barriers for holes were 0.7 eV too high on average, and Al₂O₃'s and HfO₂'s on silicon 0.9 to 2.3 eV too high. Nine of the alloy channels weren't compared, SiGe among them. The channel's gap, which the barrier for electrons subtracts, is unchecked, as are the density, the permittivity and the bonds.", "properties": {}}, "caveats": ["The potential feels no long-range field, and it sets where the ions near the interface end up, and so the interface's dipole. Melting eight pairs again in r²SCAN moved their mean barriers by up to 0.7 eV, and the standard errors leave that out.", "A stack has a gap if r²SCAN gives it over 0.3 eV at its one k-point. The others are averaged in, and the mean is unsound if they are the majority.", "By our own rule, a cell is partly crystallised if its cations' strongest Bragg peak is over half a perfect crystal's. Glassy ones have 0.15 to 0.4 of it, and some lie between.", "The hybrid's gaps of these glasses can miss those of real films by about 2 eV either way. Silica's is 9.9 eV against a measured 8.9 (Afanas'ev and Stesmans, 2000)."], "against_photoemission": "This very pair wasn't compared. In the check's LaScO₃ on Si, the insulator's conduction edge over the channel's valence edge is 0.18 eV below one group's measured value, and the barrier for holes is within 0.1 eV of what follows from that group's gap of the insulator. In the check's Sc₂O₃ on Si, the insulator's conduction edge over the channel's valence edge is 0.33 eV below one group's measured value, and the barrier for holes is 0.51 eV above what follows from that group's gap of the insulator. This design may miss by another amount.", "this_stack": {"electron_barrier_ev": 0.411, "hole_barrier_ev": 4.462, "r2scan_gap_at_one_k_point_ev": 0.603}, "mean_of_all_stacks": {"electron_barrier_ev": 1.202, "hole_barrier_ev": 3.672, "percent_with_a_gap": 60.0}, "partly_crystallised": false, "strongest_bragg_peak_of_the_cations": 0.216, "mean_atom_of_the_channel_faces": {"bonds_to_insulator_anions": 2.062, "bonds_to_insulator_cations": 0.0, "bonds_along_the_face": 0.0, "share_with_under_four_bonds": 0.062}, "largest_force_left_ev_angstrom": 0.269, "quench_ps": 13.8, "structure_from_learned_potential": {"lattice_angstrom": [[10.88, 0.0, 0.0], [0.0, 10.88, 0.0], [0.0, 0.0, 31.46]], "sites_fractional": [["Si", 0.0237, 0.0245, 0.4355], ["Si", 0.2308, 0.2335, 0.4403], ["Si", 0.9659, 0.487, 0.4336], ["Si", 0.2523, 0.7658, 0.4366], ["Si", 0.4609, 0.9731, 0.4377], ["Si", 0.7711, 0.2718, 0.4295], ["Si", 0.5345, 0.5099, 0.4367], ["Si", 0.7225, 0.725, 0.4247], ["Si", 0.1226, 0.3763, 0.3949], ["Si", 0.3672, 0.1242, 0.3928], ["Si", 0.1249, 0.8788, 0.3903], ["Si", 0.3719, 0.6175, 0.3971], ["Si", 0.6273, 0.3755, 0.3874], ["Si", 0.8818, 0.1272, 0.3899], ["Si", 0.6137, 0.8824, 0.3917], ["Si", 0.8735, 0.6229, 0.3857], ["Si", 0.0039, 0.2534, 0.3467], ["Si", 0.2496, 0.001, 0.3462], ["Si", 0.0014, 0.754, 0.3463], ["Si", 0.2496, 0.4981, 0.3495], ["Si", 0.4961, 0.2467, 0.3478], ["Si", 0.7505, 0.0009, 0.3481], ["Si", 0.4953, 0.7435, 0.3487], ["Si", 0.7467, 0.4995, 0.3435], ["Si", 0.125, 0.125, 0.3026], ["Si", 0.375, 0.375, 0.3026], ["Si", 0.125, 0.625, 0.3026], ["Si", 0.375, 0.875, 0.3026], ["Si", 0.625, 0.125, 0.3026], ["Si", 0.875, 0.375, 0.3026], ["Si", 0.625, 0.625, 0.3026], ["Si", 0.875, 0.875, 0.3026], ["Si", 0.0, 0.0, 0.2594], ["Si", 0.25, 0.25, 0.2594], ["Si", 0.0, 0.5, 0.2594], ["Si", 0.25, 0.75, 0.2594], ["Si", 0.5, 0.0, 0.2594], ["Si", 0.75, 0.25, 0.2594], ["Si", 0.5, 0.5, 0.2594], ["Si", 0.75, 0.75, 0.2594], ["Si", 0.125, 0.375, 0.2161], ["Si", 0.375, 0.125, 0.2161], ["Si", 0.125, 0.875, 0.2161], ["Si", 0.375, 0.625, 0.2161], ["Si", 0.625, 0.375, 0.2161], ["Si", 0.875, 0.125, 0.2161], ["Si", 0.625, 0.875, 0.2161], ["Si", 0.875, 0.625, 0.2161], ["Si", 0.0, 0.25, 0.1729], ["Si", 0.25, 0.0, 0.1729], ["Si", 0.0, 0.75, 0.1729], ["Si", 0.25, 0.5, 0.1729], ["Si", 0.5, 0.25, 0.1729], ["Si", 0.75, 0.0, 0.1729], ["Si", 0.5, 0.75, 0.1729], ["Si", 0.75, 0.5, 0.1729], ["Si", 0.125, 0.125, 0.1297], ["Si", 0.375, 0.375, 0.1297], ["Si", 0.125, 0.625, 0.1297], ["Si", 0.375, 0.875, 0.1297], ["Si", 0.625, 0.125, 0.1297], ["Si", 0.875, 0.375, 0.1297], ["Si", 0.625, 0.625, 0.1297], ["Si", 0.875, 0.875, 0.1297], ["Si", 0.0008, 0.0054, 0.0854], ["Si", 0.248, 0.2492, 0.0837], ["Si", 0.0001, 0.4986, 0.0846], ["Si", 0.2528, 0.7494, 0.0862], ["Si", 0.4969, 0.007, 0.0869], ["Si", 0.7579, 0.2427, 0.0857], ["Si", 0.5037, 0.5009, 0.0873], ["Si", 0.744, 0.7479, 0.0863], ["Si", 0.1274, 0.3815, 0.0372], ["Si", 0.3638, 0.1127, 0.0409], ["Si", 0.1296, 0.88, 0.0451], ["Si", 0.3895, 0.6338, 0.0429], ["Si", 0.6311, 0.3726, 0.0482], ["Si", 0.8832, 0.1265, 0.0365], ["Si", 0.6304, 0.8885, 0.0445], ["Si", 0.8569, 0.6103, 0.0434], ["Si", 0.9852, 0.2752, 0.991], ["Si", 0.2465, 0.9546, 0.9839], ["Si", 0.9803, 0.7591, 0.0111], ["Si", 0.2908, 0.4891, 0.0003], ["Si", 0.4862, 0.2628, 0.0091], ["Si", 0.7813, 0.967, 0.9974], ["Si", 0.4944, 0.7863, 0.0008], ["Si", 0.7824, 0.4949, 0.98], ["O", 0.3991, 0.3832, 0.9911], ["O", 0.4662, 0.257, 0.7216], ["Ge", 0.5354, 0.629, 0.8468], ["O", 0.0865, 0.656, 0.7219], ["Sc", 0.6336, 0.1155, 0.5153], ["Ge", 0.7519, 0.7572, 0.6502], ["O", 0.2989, 0.2947, 0.48], ["O", 0.9781, 0.0348, 0.8036], ["O", 0.793, 0.7794, 0.5072], ["O", 0.1335, 0.3203, 0.6519], ["Ge", 0.0921, 0.6212, 0.5115], ["Sc", 0.4277, 0.8228, 0.7709], ["Ge", 0.0382, 0.782, 0.6909], ["O", 0.6636, 0.2814, 0.5498], ["O", 0.5567, 0.7611, 0.9534], ["Sc", 0.9498, 0.3303, 0.8936], ["O", 0.4741, 0.5763, 0.8961], ["Sc", 0.3786, 0.7265, 0.9223], ["Sc", 0.4273, 0.4923, 0.6242], ["Ge", 0.6114, 0.4236, 0.5309], ["O", 0.2701, 0.2983, 0.7697], ["Sc", 0.4341, 0.406, 0.7687], ["O", 0.2686, 0.0707, 0.9524], ["Ge", 0.9254, 0.9991, 0.7485], ["Ge", 0.8935, 0.53, 0.8085], ["Ge", 0.1089, 0.8487, 0.9019], ["O", 0.8818, 0.8559, 0.9878], ["Sc", 0.5553, 0.2491, 0.6037], ["O", 0.2189, 0.1146, 0.6774], ["O", 0.7276, 0.6478, 0.6885], ["O", 0.0214, 0.3279, 0.7622], ["O", 0.17, 0.7287, 0.4774], ["O", 0.18, 0.7003, 0.5602], ["Ge", 0.4409, 0.0071, 0.8581], ["O", 0.9763, 0.5852, 0.4718], ["O", 0.36, 0.8659, 0.4485], ["O", 0.3021, 0.3235, 0.9144], ["O", 0.867, 0.3791, 0.4464], ["Ge", 0.3793, 0.0057, 0.5842], ["O", 0.8405, 0.1762, 0.8827], ["O", 0.6399, 0.4771, 0.968], ["O", 0.1433, 0.876, 0.9547], ["O", 0.7241, 0.5346, 0.5315], ["Sc", 0.1469, 0.3853, 0.808], ["O", 0.3257, 0.767, 0.7182], ["O", 0.1527, 0.8328, 0.6553], ["Sc", 0.4168, 0.1368, 0.766], ["Sc", 0.1476, 0.2103, 0.7279], ["Ge", 0.2467, 0.6245, 0.7182], ["O", 0.2301, 0.8366, 0.8011], ["O", 0.912, 0.7991, 0.6564], ["O", 0.2349, 0.0656, 0.7576], ["O", 0.7704, 0.9508, 0.8489], ["Sc", 0.6661, 0.3438, 0.8281], ["Ge", 0.8783, 0.9188, 0.5221], ["O", 0.518, 0.0193, 0.4808], ["Sc", 0.6698, 0.1684, 0.9201], ["O", 0.3059, 0.0916, 0.8532], ["Sc", 0.5117, 0.4084, 0.9309], ["O", 0.7196, 0.9982, 0.9504], ["O", 0.0442, 0.2344, 0.9446], ["O", 0.1548, 0.4777, 0.5136], ["Ge", 0.5494, 0.9981, 0.671], ["O", 0.2578, 0.4928, 0.851], ["O", 0.0516, 0.5536, 0.8116], ["O", 0.0513, 0.5901, 0.6363], ["O", 0.6007, 0.1457, 0.6592], ["O", 0.7704, 0.0237, 0.536], ["Sc", 0.324, 0.4389, 0.522], ["O", 0.9735, 0.8844, 0.5642], ["O", 0.099, 0.9897, 0.8767], ["O", 0.9636, 0.636, 0.5525], ["O", 0.5029, 0.0972, 0.57], ["O", 0.6316, 0.6247, 0.4462], ["O", 0.7945, 0.2038, 0.7995], ["O", 0.6992, 0.2104, 0.4675], ["O", 0.3621, 0.8744, 0.5547], ["O", 0.9756, 0.7542, 0.8954], ["Ge", 0.16, 0.4784, 0.6345], ["O", 0.3635, 0.8507, 0.98], ["O", 0.7491, 0.2734, 0.7128], ["Sc", 0.2783, 0.9391, 0.6883], ["O", 0.5935, 0.7466, 0.7667], ["O", 0.5657, 0.4607, 0.7279], ["O", 0.8682, 0.365, 0.9713], ["O", 0.8206, 0.6652, 0.7916], ["O", 0.5729, 0.0599, 0.8841], ["O", 0.2194, 0.7357, 0.8859], ["O", 0.5222, 0.4362, 0.4832], ["Ge", 0.2469, 0.2088, 0.6324], ["O", 0.4775, 0.9803, 0.8044], ["Sc", 0.6353, 0.876, 0.9055], ["O", 0.5496, 0.2308, 0.9625], ["Sc", 0.6834, 0.5928, 0.7445], ["O", 0.9592, 0.9559, 0.4754], ["O", 0.041, 0.9029, 0.7292], ["O", 0.2798, 0.5223, 0.6759], ["Sc", 0.2239, 0.6645, 0.8221], ["O", 0.3864, 0.6163, 0.5194], ["O", 0.9513, 0.1438, 0.7257], ["Ge", 0.345, 0.7118, 0.5605], ["O", 0.0913, 0.2813, 0.8587], ["O", 0.8062, 0.4371, 0.7706], ["O", 0.8459, 0.441, 0.8527], ["O", 0.5139, 0.2682, 0.8028], ["O", 0.4106, 0.9624, 0.6399], ["O", 0.4149, 0.6661, 0.6082], ["O", 0.5789, 0.5082, 0.813], ["Sc", 0.0458, 0.7555, 0.5987], ["Ge", 0.8486, 0.0849, 0.8361], ["Ge", 0.8044, 0.6643, 0.5465], ["Sc", 0.7285, 0.8215, 0.802], ["O", 0.0625, 0.4905, 0.9111], ["O", 0.3868, 0.2811, 0.6318], ["O", 0.7844, 0.9369, 0.7556], ["O", 0.6236, 0.3271, 0.8891], ["O", 0.2443, 0.0983, 0.5905], ["O", 0.2622, 0.4577, 0.5929], ["O", 0.4862, 0.4198, 0.5674], ["O", 0.2852, 0.5518, 0.7666], ["O", 0.2836, 0.5521, 0.9496], ["O", 0.4106, 0.7014, 0.8226], ["Ge", 0.8642, 0.2806, 0.752], ["O", 0.1265, 0.126, 0.4518], ["O", 0.8316, 0.5776, 0.9384], ["O", 0.6607, 0.8877, 0.6603], ["O", 0.4447, 0.8725, 0.8896], ["O", 0.0504, 0.6654, 0.9766], ["O", 0.7466, 0.7114, 0.5969], ["O", 0.4603, 0.9829, 0.7195], ["Ge", 0.2268, 0.4609, 0.9043], ["Sc", 0.196, 0.1648, 0.9063], ["Ge", 0.5993, 0.3177, 0.6962], ["O", 0.6487, 0.7406, 0.8588], ["Sc", 0.1709, 0.9973, 0.8139], ["Ge", 0.9806, 0.625, 0.929], ["O", 0.5913, 0.391, 0.6467]]}, "structure_after_r2scan": {"lattice_angstrom": [[10.88, 0.0, 0.0], [0.0, 10.88, 0.0], [0.0, 0.0, 31.46]], "sites_fractional": [["Si", 0.024, 0.0251, 0.4347], ["Si", 0.2293, 0.2345, 0.439], ["Si", 0.9635, 0.4894, 0.4317], ["Si", 0.2539, 0.7677, 0.4352], ["Si", 0.4619, 0.9737, 0.4359], ["Si", 0.7711, 0.2742, 0.4289], ["Si", 0.5338, 0.5105, 0.4352], ["Si", 0.7164, 0.7212, 0.419], ["Si", 0.1215, 0.378, 0.3949], ["Si", 0.3669, 0.1254, 0.3928], ["Si", 0.1245, 0.8794, 0.39], ["Si", 0.3706, 0.6169, 0.3969], ["Si", 0.6264, 0.3748, 0.3869], ["Si", 0.881, 0.1275, 0.3904], ["Si", 0.6135, 0.885, 0.3904], ["Si", 0.873, 0.6231, 0.3834], ["Si", 0.0035, 0.2534, 0.3468], ["Si", 0.25, 0.0016, 0.346], ["Si", 0.0024, 0.7549, 0.3455], ["Si", 0.2489, 0.4977, 0.349], ["Si", 0.4956, 0.2461, 0.3473], ["Si", 0.7518, 0.0019, 0.3474], ["Si", 0.4953, 0.7422, 0.3484], ["Si", 0.7447, 0.4979, 0.3426], ["Si", 0.125, 0.125, 0.3026], ["Si", 0.375, 0.375, 0.3026], ["Si", 0.125, 0.625, 0.3026], ["Si", 0.375, 0.875, 0.3026], ["Si", 0.625, 0.125, 0.3026], ["Si", 0.875, 0.375, 0.3026], ["Si", 0.625, 0.625, 0.3026], ["Si", 0.875, 0.875, 0.3026], ["Si", 0.0, 0.0, 0.2594], ["Si", 0.25, 0.25, 0.2594], ["Si", 0.0, 0.5, 0.2594], ["Si", 0.25, 0.75, 0.2594], ["Si", 0.5, 0.0, 0.2594], ["Si", 0.75, 0.25, 0.2594], ["Si", 0.5, 0.5, 0.2594], ["Si", 0.75, 0.75, 0.2594], ["Si", 0.125, 0.375, 0.2161], ["Si", 0.375, 0.125, 0.2161], ["Si", 0.125, 0.875, 0.2161], ["Si", 0.375, 0.625, 0.2161], ["Si", 0.625, 0.375, 0.2161], ["Si", 0.875, 0.125, 0.2161], ["Si", 0.625, 0.875, 0.2161], ["Si", 0.875, 0.625, 0.2161], ["Si", 0.0, 0.25, 0.1729], ["Si", 0.25, 0.0, 0.1729], ["Si", 0.0, 0.75, 0.1729], ["Si", 0.25, 0.5, 0.1729], ["Si", 0.5, 0.25, 0.1729], ["Si", 0.75, 0.0, 0.1729], ["Si", 0.5, 0.75, 0.1729], ["Si", 0.75, 0.5, 0.1729], ["Si", 0.125, 0.125, 0.1297], ["Si", 0.375, 0.375, 0.1297], ["Si", 0.125, 0.625, 0.1297], ["Si", 0.375, 0.875, 0.1297], ["Si", 0.625, 0.125, 0.1297], ["Si", 0.875, 0.375, 0.1297], ["Si", 0.625, 0.625, 0.1297], ["Si", 0.875, 0.875, 0.1297], ["Si", 0.0028, 0.0024, 0.085], ["Si", 0.2477, 0.2475, 0.0836], ["Si", 0.999, 0.4993, 0.0845], ["Si", 0.2531, 0.7494, 0.0857], ["Si", 0.4985, 0.0049, 0.0864], ["Si", 0.7547, 0.2436, 0.0859], ["Si", 0.5091, 0.4964, 0.0862], ["Si", 0.7498, 0.744, 0.0876], ["Si", 0.1227, 0.3781, 0.037], ["Si", 0.364, 0.111, 0.0402], ["Si", 0.1301, 0.878, 0.0429], ["Si", 0.3896, 0.6304, 0.0429], ["Si", 0.6412, 0.3748, 0.0436], ["Si", 0.8793, 0.123, 0.0374], ["Si", 0.6368, 0.882, 0.0464], ["Si", 0.8575, 0.6105, 0.0425], ["Si", 0.9777, 0.2691, 0.9915], ["Si", 0.261, 0.9595, 0.9885], ["Si", 0.9793, 0.7577, 0.0119], ["Si", 0.2873, 0.4848, 0.001], ["Si", 0.4867, 0.2634, 0.0095], ["Si", 0.7808, 0.9622, 0.9974], ["Si", 0.5028, 0.7809, 0.0025], ["Si", 0.764, 0.4783, 0.9849], ["O", 0.395, 0.3798, 0.9905], ["O", 0.4555, 0.2508, 0.7219], ["Ge", 0.519, 0.6221, 0.8482], ["O", 0.0801, 0.6525, 0.7193], ["Sc", 0.6326, 0.117, 0.5138], ["Ge", 0.7459, 0.7549, 0.6496], ["O", 0.2982, 0.2949, 0.4791], ["O", 0.9707, 0.0289, 0.804], ["O", 0.7898, 0.7846, 0.5086], ["O", 0.1233, 0.3197, 0.6429], ["Ge", 0.0905, 0.6247, 0.5092], ["Sc", 0.4192, 0.8151, 0.7706], ["Ge", 0.0317, 0.7808, 0.6901], ["O", 0.66, 0.2825, 0.5495], ["O", 0.5527, 0.7527, 0.9532], ["Sc", 0.9379, 0.327, 0.8963], ["O", 0.4535, 0.5713, 0.8959], ["Sc", 0.3571, 0.7333, 0.9291], ["Sc", 0.4241, 0.4931, 0.623], ["Ge", 0.611, 0.4248, 0.5297], ["O", 0.2617, 0.2848, 0.7714], ["Sc", 0.4246, 0.3991, 0.7693], ["O", 0.2499, 0.0669, 0.9526], ["Ge", 0.915, 0.992, 0.7493], ["Ge", 0.8838, 0.5232, 0.8086], ["Ge", 0.1118, 0.83, 0.9033], ["O", 0.8868, 0.8575, 0.9863], ["Sc", 0.5511, 0.25, 0.6028], ["O", 0.2136, 0.1184, 0.6771], ["O", 0.7175, 0.6463, 0.6878], ["O", 0.0139, 0.3172, 0.7621], ["O", 0.172, 0.7322, 0.4765], ["O", 0.1795, 0.7036, 0.5591], ["Ge", 0.4306, 0.9974, 0.8591], ["O", 0.9757, 0.5898, 0.4695], ["O", 0.3618, 0.8664, 0.4476], ["O", 0.2886, 0.3205, 0.9139], ["O", 0.868, 0.3805, 0.4459], ["Ge", 0.3764, 0.0046, 0.5837], ["O", 0.8328, 0.1693, 0.8831], ["O", 0.6299, 0.48, 0.9611], ["O", 0.2041, 0.8427, 0.9492], ["O", 0.7258, 0.5336, 0.531], ["Sc", 0.1353, 0.3727, 0.8097], ["O", 0.3183, 0.7617, 0.7172], ["O", 0.1459, 0.8366, 0.6554], ["Sc", 0.4096, 0.1306, 0.7674], ["Sc", 0.14, 0.1968, 0.7304], ["Ge", 0.2396, 0.6186, 0.716], ["O", 0.2203, 0.8275, 0.8002], ["O", 0.9057, 0.7957, 0.6559], ["O", 0.2293, 0.0511, 0.7563], ["O", 0.7613, 0.9458, 0.8478], ["Sc", 0.6575, 0.3384, 0.8287], ["Ge", 0.8781, 0.9224, 0.5214], ["O", 0.5214, 0.0195, 0.479], ["Sc", 0.6618, 0.1598, 0.9211], ["O", 0.2968, 0.0839, 0.8525], ["Sc", 0.503, 0.4038, 0.9294], ["O", 0.7137, 0.99, 0.9506], ["O", 0.0351, 0.2282, 0.9446], ["O", 0.1541, 0.4813, 0.5115], ["Ge", 0.5426, 0.995, 0.6706], ["O", 0.2478, 0.4807, 0.8494], ["O", 0.0421, 0.5432, 0.8101], ["O", 0.0477, 0.59, 0.6331], ["O", 0.5917, 0.1438, 0.6593], ["O", 0.7728, 0.0306, 0.5348], ["Sc", 0.3224, 0.4397, 0.5205], ["O", 0.9718, 0.8876, 0.5641], ["O", 0.095, 0.97, 0.8778], ["O", 0.963, 0.6392, 0.5506], ["O", 0.4994, 0.0972, 0.5698], ["O", 0.6315, 0.625, 0.4449], ["O", 0.7864, 0.1974, 0.7996], ["O", 0.6975, 0.2174, 0.4677], ["O", 0.3644, 0.8746, 0.5534], ["O", 0.9719, 0.7456, 0.8989], ["Ge", 0.1552, 0.4779, 0.6296], ["O", 0.3884, 0.8703, 0.9851], ["O", 0.7395, 0.2649, 0.7132], ["Sc", 0.2715, 0.9406, 0.6896], ["O", 0.5856, 0.7409, 0.7653], ["O", 0.5592, 0.4527, 0.7292], ["O", 0.8585, 0.3527, 0.9709], ["O", 0.8101, 0.6582, 0.7919], ["O", 0.5611, 0.0492, 0.886], ["O", 0.2122, 0.7131, 0.8827], ["O", 0.522, 0.4387, 0.4823], ["Ge", 0.2398, 0.2079, 0.6304], ["O", 0.4683, 0.9715, 0.805], ["Sc", 0.6225, 0.8655, 0.9072], ["O", 0.5442, 0.2271, 0.9622], ["Sc", 0.6756, 0.588, 0.7442], ["O", 0.9596, 0.9543, 0.4745], ["O", 0.0316, 0.8982, 0.7294], ["O", 0.2722, 0.5196, 0.6727], ["Sc", 0.2141, 0.6534, 0.8205], ["O", 0.3863, 0.6173, 0.5182], ["O", 0.941, 0.1356, 0.7262], ["Ge", 0.3443, 0.7125, 0.5591], ["O", 0.0753, 0.271, 0.859], ["O", 0.8014, 0.4316, 0.7692], ["O", 0.8364, 0.4335, 0.8521], ["O", 0.5055, 0.2608, 0.8026], ["O", 0.4039, 0.9617, 0.6397], ["O", 0.4142, 0.6665, 0.6069], ["O", 0.5692, 0.5018, 0.8144], ["Sc", 0.0452, 0.7577, 0.5971], ["Ge", 0.8405, 0.0798, 0.8367], ["Ge", 0.8032, 0.6659, 0.5457], ["Sc", 0.7164, 0.8145, 0.8028], ["O", 0.0562, 0.4846, 0.9112], ["O", 0.3796, 0.281, 0.629], ["O", 0.7756, 0.9266, 0.7553], ["O", 0.6139, 0.3146, 0.8877], ["O", 0.2398, 0.0938, 0.5899], ["O", 0.263, 0.4642, 0.5894], ["O", 0.4866, 0.4219, 0.5667], ["O", 0.276, 0.541, 0.7634], ["O", 0.2743, 0.5483, 0.9506], ["O", 0.4008, 0.6894, 0.8187], ["Ge", 0.8554, 0.2737, 0.7521], ["O", 0.1257, 0.1268, 0.4514], ["O", 0.8269, 0.5636, 0.942], ["O", 0.6556, 0.8878, 0.6575], ["O", 0.4308, 0.8614, 0.8895], ["O", 0.0521, 0.6687, 0.9764], ["O", 0.7442, 0.7072, 0.5966], ["O", 0.4551, 0.9787, 0.719], ["Ge", 0.2214, 0.4622, 0.9041], ["Sc", 0.1843, 0.1623, 0.9072], ["Ge", 0.59, 0.3099, 0.6966], ["O", 0.6325, 0.736, 0.8581], ["Sc", 0.162, 0.9856, 0.8155], ["Ge", 0.9719, 0.6153, 0.9325], ["O", 0.5834, 0.3872, 0.6477]]}, "definitions": "The barrier for holes is the channel's valence edge less the insulator's, and that for electrons is the insulator's conduction edge less the channel's. By our own rule, the glass's valence edge passes over one filled level for every 20 anions, which in oxides usually puts it 0.2 to 0.7 eV under the highest, and with nitrogen can put it further. Its conduction edge passes over up to as many empty levels that are spread over fewer than ten atoms.", "run_times": ["r²SCAN and HSE06 on the channel's crystal in our DFT code (8 atoms): 26 s on 16 vCPUs (Intel Xeon).", "melt, quench and vibrations of the glass with PET-MAD, 6 runs (110 atoms): 2,510 to 2,590 s each on 4 vCPUs (AMD EPYC).", "r²SCAN relaxation of the glass in our DFT code, 6 runs (110 atoms): 174 to 908 s each on 16 vCPUs (AMD EPYC, Intel Xeon).", "levels of the glass in our DFT code, once with HSE06 and twice with dielectric-dependent PBE0, 6 runs (110 atoms): 329 to 1,428 s each on 16 vCPUs (AMD EPYC).", "melt and quench of the insulator on the channel with PET-MAD, 10 runs (225 atoms): 663 to 1,598 s each on 16 vCPUs (AMD EPYC, Intel Xeon).", "r²SCAN relaxation of the stack in our DFT code, 10 runs (225 atoms): 135 to 292 s each on 16 vCPUs (AMD EPYC, Intel Xeon)."]}